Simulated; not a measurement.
{"formula": "AgVP2Se6", "space_group": "P1", "property": "one free layer's structure and bands, and the energy to peel it off the crystal", "method": {"name": "r²SCAN+rVV10, with HSE06 for the gap that is marked so", "program": "dft", "known_error": "Layers with moments or a Hubbard U are all but untested against measurement, and in our tests of r²SCAN+rVV10 on others its exfoliation energies lay within the wide scatter of measurements for three crystals and 35% under the one measurement for a fourth, the gaps of 11 monolayers were on average a fifth narrower than tunnelling spectra give on a substrate (which itself narrows them), and the ionisation energies of three dichalcogenides were within 0.15 eV of the usual values on a substrate, so that with the narrow gaps their affinities came out 0.4 to 0.6 eV too large, while wide-gap BN's ionisation energy was 1.5 eV too small. Those tests were all without HSE06."}, "notes": ["Here k is in the reciprocal vectors of the layer's cell.", "The layer's values leave out spin–orbit coupling.", "The free layer keeps the order of spins that it has within the crystal, and no other was tried.", "The shortest contact between the crystal's layers is Se–Se.", "The layer was relaxed with about 14 Å of vacuum between its images, keeping its symmetry, and wasn't tested for distortions or unstable vibrations. Its cell is converged to about 0.3% by its stress, with any steps made between relaxations in fixed cells.", "The space group and the ground state are the bulk crystal's, as are the sizes of the errors in the later notes, though their warnings about the method hold for the layer too.", "The remaining notes are on the crystal's structure and ground state.", "Without a U, the gap in r²SCAN+rVV10 of a compound with moments on an open d shell can be several times too narrow.", "r²SCAN+rVV10 can choose the wrong magnetic order, or give one to a crystal that really has none."], "caution": "Some of these results are doubtful; see the notes after them.", "structure": {"free_layer": {"layer_group_in_its_standard_setting": "c211", "cell": {"a": 6.316, "b": 6.316, "gamma": 119.04}, "columns": ["element", "x", "y", "height_Å", "moment_within_its_sphere_μB"], "atoms": [["Ag", 0.0224, 0.9776, 0.0, 0.0], ["V", 0.3223, 0.6777, 0.0, 1.84], ["P", 0.666, 0.324, -1.102, 0.02], ["P", 0.676, 0.334, 1.102, 0.02], ["Se", 0.0175, 0.6336, -1.759, -0.04], ["Se", 0.6349, 0.9777, -1.703, -0.01], ["Se", 0.3524, 0.3668, -1.655, -0.02], ["Se", 0.6331, 0.6476, 1.655, -0.02], ["Se", 0.0223, 0.3651, 1.703, -0.01], ["Se", 0.3664, 0.9825, 1.759, -0.04]], "relaxed_in": "r²SCAN+rVV10"}, "bulk_crystal": {"cell": {"a": 6.316, "b": 6.317, "c": 7.021, "alpha": 81.93, "beta": 73.29, "gamma": 60.96}, "sites": [["Ag", "1a", 0, 0, 0], ["V", "1a", 0.6994, 0.7004, 0.9999], ["P", "1a", 0.3045, 0.3453, 0.1646], ["P", "1a", 0.3993, 0.3553, 0.8365], ["Se", "1a", 0.0801, 0.3854, 0.7495], ["Se", "1a", 0.307, 0.9991, 0.2554], ["Se", "1a", 0.4654, 0.6709, 0.7555], ["Se", "1a", 0.5928, 0.3883, 0.2456], ["Se", "1a", 0.7404, 0.0045, 0.7372], ["Se", "1a", 0.9215, 0.6569, 0.2596]], "relaxed_in": "r²SCAN+rVV10", "starting_structure": "a measured one from the Crystallography Open Database"}}, "values": {"exfoliation_energy_meV_per_Å2": 16.8, "exfoliation_energy_meV_per_atom": 59, "layer_band_gap_eV": 0.7, "layer_gap_is_direct": null, "layer_least_direct_gap_within_one_spin_eV": 0.7, "layer_least_direct_gap_at": "k = (0.5, −0.5)", "layer_band_gap_hse06_eV": 1.63, "layer_ionisation_energy_eV": 5.66, "layer_electron_affinity_eV": 4.96, "layer_magnetic_order": "ferromagnetic", "layer_net_moment_μB_per_formula_unit": 2.0, "layer_thickness_between_outermost_nuclei_Å": 3.52, "layer_strain_when_freed_percent": 0.0, "layer_spacing_in_the_crystal_Å": 6.72, "shortest_contact_between_layers_Å": 3.8}, "ground_state": {"method": "r²SCAN+rVV10", "program": "dft", "energy_above_hull_meV_per_atom": 0, "magnetic_order": "ferromagnetic", "kind_of_order_is_decided_in_this_method": false}, "notes_on_the_results": {"notes": ["The layer's gap comes out indirect, with its valence top at k = (0.5, −0.5) and its conduction bottom at a point near k = (0.29, −0.29), but by under 0.1 eV, too little for the method to settle.", "In HSE06, by the DFT code, at the same positions and without spin–orbit coupling, the layer's gap is 1.63 eV. The crystal's gap in HSE06 is 1.53 eV.", "The remaining notes are on the crystal's structure and ground state.", "The crystal's relaxation began in space group C2 with 10 atoms in the primitive cell, and didn't keep that symmetry."]}, "run_times": {"this_property": ["r²SCAN+rVV10 single point, 8 runs (40 atoms, spin-polarised): from 5.0 min (10 k-points, cell with vacuum) to 9.8 min (60 k-points) on 16 vCPUs (AMD EPYC), summing to 64 min.", "r²SCAN+rVV10 single point (10 atoms, 25 k-points, spin-polarised, cell with vacuum): 2.4 min on 4 vCPUs (Intel Xeon).", "r²SCAN+rVV10 relaxation in a fixed cell, 4 runs (40 atoms, 10 k-points, spin-polarised, cell with vacuum): from 10 min to 21 min (both of those: 5 steps) on 16 vCPUs (AMD EPYC), summing to 63 min.", "r²SCAN+rVV10 single point with band energies, 2 runs (10 atoms, 25 k-points, spin-polarised, cell with vacuum): 72 s (bands at 115 k-points) and 2.1 min (bands at 114 k-points) on 16 vCPUs (AMD EPYC).", "HSE06 single point with band energies, 2 runs (10 atoms, spin-polarised): 4.8 min (40 k-points, bands at 10 k-points) and 7.2 min (12 k-points, bands at 4 k-points, cell with vacuum) on 16 vCPUs (AMD EPYC).", "Together these used 38 vCPU-hours."]}}